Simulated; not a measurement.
{"formula": "CrMnAs", "space_group": "P4/nmm", "property": "Raman spectrum", "method": {"name": "harmonic modes at Γ, from force constants by displacements in r²SCAN", "program": "The DFT code, with our own scripts for the modes and their symmetries", "known_error": "In our tests on 8 metals, half of 23 measured Raman lines were met within 2.1%, but three were 13 to 15% off."}, "notes": ["Only a few kinds of bond are examined in naming a mode's motion, so it may also stretch others.", "The lines' areas aren't calculated.", "The magnetic order has less symmetry than the atoms, and the modes are averaged over its domains, so any splitting that it causes is left out.", "Scattering by magnons is left out.", "The k-points can move a metal's low modes far: in our tests a denser mesh raised one by half in one metal, and made a large imaginary one real in another.", "The remaining notes are on the crystal's structure and ground state.", "r²SCAN puts the magnetic metals Cr, Fe and Co too low in energy beside many of their compounds, so one that has been made can seem unstable, most of all where that element is among its competing phases.", "r²SCAN can give a metal moments that are too large, or that the real one lacks, and can choose the wrong order.", "r²SCAN's large moments on Cr or Mn made several metals' volumes over 5% too large in our tests."], "caution": "Some of these results are doubtful; see the notes after them.", "values": {"lines_allowed_by_symmetry": 6, "strongest_line_cm-1": null, "strongest_line_percent_of_area": null, "strongest_line_efficiency_1e-9_per_cm_per_sr": null, "total_efficiency_1e-9_per_cm_per_sr": null, "lines": [{"frequency_cm-1": 82, "symmetry": "Eg", "kinetic_energy_and_motion": "As 50%, Mn 38%"}, {"frequency_cm-1": 118, "symmetry": "Eg", "kinetic_energy_and_motion": "Mn 56%, Cr 27%, As 17%; stretches Mn–As"}, {"frequency_cm-1": 151, "symmetry": "A1g", "kinetic_energy_and_motion": "Mn 70%, As 30%"}, {"frequency_cm-1": 215, "symmetry": "B1g", "kinetic_energy_and_motion": "Cr 100%; stretches Cr–As"}, {"frequency_cm-1": 218, "symmetry": "A1g", "kinetic_energy_and_motion": "As 70%, Mn 30%; stretches Mn–As"}, {"frequency_cm-1": 225, "symmetry": "Eg", "kinetic_energy_and_motion": "Cr 61%, As 33%; stretches Cr–As"}], "optical_modes_by_where_symmetry_allows_them": {"Raman": "2A1g + B1g + 3Eg", "infrared": "2A2u + 2Eu"}}, "structure": {"origin_choice": 2, "cell": {"a": 3.883, "c": 6.407}, "sites": [["Cr", "2a", 0.75, 0.25, 0], ["Mn", "2c", 0.25, 0.25, 0.3387], ["As", "2c", 0.25, 0.25, 0.733]], "relaxed_in": "r²SCAN", "starting_structure": "a calculated one from the Open Quantum Materials Database"}, "ground_state": {"method": "r²SCAN", "program": "dft", "energy_above_hull_meV_per_atom": 33, "magnetic_order": "antiferromagnetic"}, "notes_on_the_results": {"notes": ["In r²SCAN the crystal has no gap, so any laser would be in resonance.", "A separate calculation of its harmonic spectrum, by frozen waves, found no imaginary mode at its own wavevectors.", "The remaining notes are on the crystal's structure and ground state.", "In its magnetic order, a distortion strains the crystal by up to 0.5% and shifts atoms by up to 0.05 Å, which is averaged out in the structure that is given."]}, "run_times": {"this_property": ["r²SCAN finite-difference Γ-point phonons with their ground state (6 atoms, 972 k-points, spin-polarised): 5.5 min on 16 vCPUs (AMD EPYC)."]}}